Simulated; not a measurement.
{"formula": "Y3Ga5O12", "space_group": "Ia-3d", "property": "relaxed structure and ground state", "method": {"name": "r²SCAN", "program": "VASP 6.6.1", "in_general": "The crystal is relaxed with density functional theory in VASP, a plane-wave PAW code, using r²SCAN, a meta-GGA functional, with spin. DFT starts from a learned potential's guess (PET-MAD or PET-OMat) where that lies near the starting structure, and from the starting structure too where the guess goes far. A few collinear magnetic orders are tried wherever a moment survives, and the relaxation keeps the starting symmetry unless such an order lowers it. All this is at 0 K, for perfectly ordered crystals, without zero-point energy, spin–orbit coupling, a Hubbard U or long-range dispersion forces. VASP gives the energies, forces and stresses, and our own optimiser moves the atoms and the cell, with the stress corrected for the finite cutoff."}, "structure": {"cell": {"a": 12.297}, "sites": [["Y", "24c", 0.125, 0, 0.25], ["Ga", "16a", 0, 0, 0], ["Ga", "24d", 0.375, 0, 0.25], ["O", "96h", 0.0275, 0.0554, 0.65]], "relaxed_in": "r²SCAN", "starting_structure": "a measured one from the Crystallography Open Database", "before_relaxation": {"space_group": "Ia-3d", "cell": {"a": 12.273}, "sites": [["Y", "24c", 0.125, 0, 0.25], ["Ga", "16a", 0, 0, 0], ["Ga", "24d", 0.375, 0, 0.25], ["O", "96h", 0.0274, 0.0546, 0.6493]]}}, "values": {"volume_Å3_per_atom": 11.62, "density_g_per_cm3": 5.77, "formation_energy_eV_per_atom": -2.808, "cohesive_energy_eV_per_atom": 5.82, "band_gap_eV": 4.21, "least_direct_gap_eV": 4.21, "magnetic_order": "none"}, "measured": ["Measured at an unlisted temperature: a = 12.273 Å (Nakatsuka et al., Acta Crystallographica B, 1995; COD 2101373). The relaxed volume is 0.6% larger. In the measured cell, the relaxed fractional coordinates put every atom within 0.02 Å of its measured place."], "notes_on_the_results": {"notes": ["Relaxed Y₃Ga₅O₁₂: space group Ia-3d, 80 atoms in the primitive cell, 11.62 Å³ per atom, 5.77 g/cm³", "Neighbours: Y has 8 O (4 at 2.34 and 4 at 2.44 Å). Ga1 has 6 O at 2.00 Å [GaO₆ octahedron, angles 84 to 96°]. Ga2 has 4 O at 1.85 Å [GaO₄ tetrahedron, angles 99 to 115°]. O has 2 Ga at 1.85 and 2.00 Å (127° apart) and 2 Y at 2.34 and 2.44 Å. The shortest Y–Ga distance is 3.07 Å, Ga–Ga 3.44 Å and Y–Y 3.77 Å.", "Formation energy: −2.808 eV per atom, from hcp Y (space group P6_3/mmc, ferromagnetic in r²SCAN, unlike the real metal; the moments lower it by about 40 meV per atom), α-Ga (space group Cmce) and O₂ molecules.", "Magnetism: no moments survive from a start with parallel spins.", "Band gap (r²SCAN): 4.21 eV, direct, at Γ."]}, "run_times": {"this_calculation": ["The learned potential PET-MAD, first guess at the structure, which DFT may not use (80 atoms): 13 s on 4 vCPUs (AMD EPYC).", "VASP, r²SCAN single point, 2 runs (80 atoms): 25 min (2×2×2 k-mesh, spin-polarised, light settings) and 29 min (3×3×3 k-mesh) on 16 vCPUs (Intel Xeon).", "The learned potential PET-OMat, finite-difference Hessian to precondition DFT's relaxation (80 atoms): 11 s on 4 vCPUs (Intel Xeon).", "VASP, r²SCAN relaxation (80 atoms, 2×2×2 k-mesh, 2 steps): 28 min on 16 vCPUs (Intel Xeon).", "VASP, r²SCAN single point with band energies (80 atoms, 3×3×3 k-mesh, bands at 10 k-points): 58 min on 16 vCPUs (Intel Xeon).", "Together these used 37 vCPU-hours."]}}